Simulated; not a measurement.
{"material": "amorphous As₁₀Se₉₀", "family": "infrared chalcogenide glasses", "design": {"base": "Se", "second": "As", "second_percent": 10, "third": null, "third_percent": 0, "fourth": null, "fourth_percent": 0}, "nominal_atomic_percent": {"As": 10.0, "Se": 90.0}, "method": "A learned potential (a NEP) cooled 6 melts of about 100 atoms (starting temperature 1200 K) at 0.7 K/ps, under 0.3 GPa, and another, PET-MAD, annealed them. r²SCAN+rVV10 then relaxed each glass's atoms and volume at 0 K. The melts were cooled under a load, which was chosen to bring six trial glasses near their measured densities. So fast a quench leaves more disorder than a real glass has, and the composition may really crystallise or unmix. VASP then calculated the cells in r²SCAN+rVV10 at one k-point, without spin. A cell counts as relaxed if no force is over 0.15 eV/Å. A learned potential proposes how the ions follow a strain or a field, and directions in which it slides are pinned. That can leave one cell's modulus a fifth too high. The moduli are Voigt's averages, an upper bound. Neighbours are counted within 0.4 Å of the sum of their covalent radii but not across four-membered rings, and their means are over the atoms. The mean bond length averages each kind of bond's median. The formation energy is from the elements' crystals and molecules, whose runs had their own cutoff and k-meshes, with no correction. The electrons' responses are plain r²SCAN's. The spectrum is of independent electrons on a finer mesh, with the empty bands raised by HSE06's shift. Tauc's line is fitted where α is 100,000 to 400,000 per cm. The index is at 1550 nm, from that spectrum alone. The index leaves out the defects' absorption, below the Tauc gap or under 0.25 eV in r²SCAN. A nearly gapless cell's index can be a fifth from the others'.", "check_against_measurements": {"summary": "Against measurements on chalcogenide films and glasses, this method's mean error, and its root-mean-square error in a change, were: density 3% low and 4% (32 cases, and 1 with no value); Young's modulus 14% low and 20% (32 cases); index 7% high and 11% (18 cases); dielectric constant κ 4% high and 24% (8 cases, and 2 with no value); Tauc gap 22% low and 29% (27 cases). Over amorphous materials of all sorts, they were 1% high and 2% for 50 bond lengths, and 1% high and 13% for 53 coordination numbers. Between like materials the Tauc gap did no better than predicting no change. There were too few cases to judge dielectric constant κ. No formation energy or thermal conductivity was compared.", "properties": {"density": {"bar": "met", "least_change_taken_as_resolved": "10%"}, "Young's modulus": {"bar": "missed, with an error in a change of 20%, against a bar of 13% and 44% for predicting no change", "least_change_taken_as_resolved": "22%"}, "refractive index": {"bar": "missed, with an error in a change of 11%, against a bar of 3.5% and 22% for predicting no change", "least_change_taken_as_resolved": "13%"}, "mean bond length": {"bar": "missed, with an error in a change of 2.7% among films, against a bar of 2% and 22% for predicting no change", "least_change_taken_as_resolved": "4%"}, "mean coordination number": {"bar": "missed, with an error in a change of 13% (15% among films), against a bar of 10% and 69% for predicting no change", "least_change_taken_as_resolved": "17%"}}, "failed": {"Tauc gap, between like materials": "an error in a change of 29%, against a bar of 9% and 24% for predicting no change"}}, "remarks": ["Tauc's line is fitted to the cells' mean r²SCAN spectrum of independent electrons, raised by that much, where α is 100,000 to 400,000 cm⁻¹."], "density_g_per_cm3": {"mean": 4.225, "standard_error": 0.028, "cells": 6}, "youngs_modulus_gpa": {"mean": 12.438, "standard_error": 0.603, "cells": 6}, "refractive_index": {"mean": 2.677, "standard_error": 0.035, "cells": 4}, "static_dielectric_constant": {"mean": 8.779, "standard_error": 0.456, "cells": 4}, "tauc_gap_ev": {"mean": 1.543, "standard_error": 0.058, "cells": 4}, "mean_coordination": {"mean": 2.103, "standard_error": 0.003, "cells": 6}, "mean_bond_length_angstrom": {"mean": 2.377, "standard_error": 0.001, "cells": 6}, "formation_energy_ev_per_atom": {"mean": 0.062, "standard_error": 0.002, "cells": 6}, "reuss_lower_bound_on_youngs_modulus_gpa": 11.499, "neighbours": {"As": {"Se": {"number": 3.0, "median_distance_angstrom": 2.426}}, "Se": {"As": {"number": 0.333, "median_distance_angstrom": 2.426}, "Se": {"number": 1.67, "median_distance_angstrom": 2.357}}}, "spectrum": {"note": "Near and below the gap it includes the defect states that so fast a quench leaves.", "photon_energy_ev": [0.5, 1.0, 1.5, 2.0, 2.5, 3.0, 3.5, 4.0, 4.5], "epsilon_2": [0.0, 0.0, 0.0, 1.235, 4.552, 7.041, 8.278, 8.56, 8.089]}, "notes_on_the_results": {"remarks": ["HSE06's highest filled and lowest empty levels at Γ, which may be a defect's, lie 1.74, 1.81, 1.78, 2.08 eV apart in the cells. It puts the six levels on each side of the gap 0.60 eV further apart, on average, than r²SCAN does.", "The cells' own indices are 2.762, 2.673, 2.680, 2.592, and those cells' mean density is 4.255 g/cm³."]}, "run_times": ["melt and quench on a learned NEP in LAMMPS, and an anneal on PET-MAD-S 1.6, 6 runs (100 atoms): 1,064 to 1,419 s each on 4 vCPUs (AMD EPYC, Intel Xeon).", "r²SCAN+rVV10 relaxation in VASP, 6 runs (100 atoms): 663 to 2,083 s each on 16 vCPUs (AMD EPYC, Intel Xeon).", "r²SCAN response to a field in VASP, 4 runs (100 atoms): 1,435 to 2,652 s each on 16 vCPUs (AMD EPYC).", "r²SCAN+rVV10 force constants in VASP, 4 runs (100 atoms): 408 to 876 s each on 16 vCPUs (AMD EPYC, Intel Xeon).", "r²SCAN+rVV10 elastic constants in VASP, 6 runs (100 atoms): 804 to 1,569 s each on 16 vCPUs (AMD EPYC, Intel Xeon).", "HSE06 levels in VASP, 4 runs (100 atoms): 183 to 246 s each on 16 vCPUs (AMD EPYC, Intel Xeon).", "r²SCAN optical spectrum in VASP, 4 runs (100 atoms): 616 to 872 s each on 16 vCPUs (AMD EPYC)."]}